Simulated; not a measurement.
{"material": "Cr on AlN(0001)", "family": "contacts to nitride semiconductors", "design": {"semiconductor": "AlN", "face": "(0001)", "contact": "Cr"}, "name": "Cr on AlN(0001)", "semiconductor": "AlN", "semiconductor_face": "(0001)", "contact": "Cr", "contact_structure": "bcc", "contact_space_group": "Im-3m", "spin": "none, so any magnetic order is left out", "terminating_element": null, "segregated_element": null, "method": "Periodic cells of alternating semiconductor and contact, each with two interfaces and its own orientation of the contact, which takes the strain. The learned potential PET-MAD chose each cell's endings and arrangement. Our DFT code then relaxed all but the semiconductor's middle in r²SCAN (PAW, 480 eV). A barrier joins r²SCAN's Fermi level to the bulk's HSE06 band edges through the electrostatic potential in that middle, with spin–orbit coupling in the valence edge. It is the named face's, and the interface energy is the mean of that face's and the opposite one's. The interface energy is against the bulk semiconductor and the strained contact, whose strain energy is the learned potential's, at the chemical potentials given, and against the pure element for any added atoms. A relaxation has settled once its forces are under 0.12 eV/Å and the next step promises under 0.03 eV, or once they are under 0.35 eV/Å and two steps have gained under 0.03 eV.", "check_against_measurements": {"summary": "This method failed its comparison with measurements on such contacts. Against published electron barriers of 13 contacts on GaN and AlN, it was 1.16 eV off (root mean square), though studies of n-type and p-type layers differ by more than that among themselves. Within one study, the difference between two contacts was 1.00 eV off, which is worse than the 0.42 eV of predicting none. AlGaN₂, BN, most compounds and interface energies are unchecked. That comparison came before the search was made to favour stoichiometric faces, and a rerun of most of its cases was still worse than predicting none. The calculated gaps of GaN and AlN are 3.15 and 5.61 eV, against a measured 3.43 (Liu et al., MRS Proceedings) and 6.02 (Physical Review B 82, 075208, 2010). So these values are this method's, and aren't known to be a real contact's.", "properties": {}}, "notes": ["on this polar face the barrier is rough, as the potential's slope in the semiconductor's middle is followed in a straight line to the face", "every interface is clean and at 0 K; the search lets the outer 3 to 4 Å of each crystal mix, which for a reactive metal can take up most or all of the contact, as that may be only 11 Å thick", "the search is short and can miss the lowest arrangement, and the barriers have no image lowering or band bending", "the k-mesh is shifted to leave out the zone's centre, so states at a band's very edge aren't sampled; a negative barrier means that the Fermi level lies in the band, and its size is rough", "VASP supplied the band edges' small steps from the k-mesh to the true extrema, and the spin–orbit shift", "the search could add or remove outer atoms, so the element that meets the contact needn't be the one that usually ends this face"], "caution": "Some of these results are doubtful; see the notes after them.", "electron_barrier_eV": 2.98, "hole_barrier_eV": 2.62, "hse06_band_gap_eV": 5.61, "interface_energy_J_per_m2": 2.81, "values_are": "means over the cells", "cells_without_a_result": 0, "barrier_standard_error_eV": 0.36, "barrier_standard_error_is": "from these cells' scatter", "chemical_potentials_against_the_elements_eV": {"Al": -1.63, "N": -1.63, "Cr": 0.0}, "cells": [{"contact_face": "(110)", "contact_strains_percent": [1.9, -3.5], "area_angstrom2": 66.8, "formula": "Al72Cr84N80", "electron_barrier_eV": 3.36, "hole_barrier_eV": 2.24, "interface_energy_J_per_m2": 2.73, "rough_electron_barrier_at_the_opposite_face_eV": 2.0, "k_mesh": [4, 4, 1], "largest_force_eV_per_angstrom": 0.172, "relaxation_settled": true, "thickest_mixed_layer_angstrom": 0.0, "contact_atoms": 84, "contact_atoms_over_3.6_angstrom_from_the_semiconductors": 52, "structure_from_the_learned_potential": {"lattice_angstrom": [[-6.212, 0.0, 0.0], [3.106, -10.759, 0.0], [-4.303, 4.177, 37.52]], "species": ["Cr", "Cr", "Cr", "Cr", "Cr", "Cr", "Cr", "Cr", "Cr", "Cr", "Cr", "Cr", "Cr", "Cr", "Cr", "Cr", "Cr", "Cr", "Cr", "Cr", "Cr", "Cr", "Cr", "Cr", "N", "N", "N", "N", "N", "N", "N", "N", "Al", "Al", "Al", "Al", "Al", "Al", "Al", "Al", "N", "N", "N", "N", "N", "N", "N", "N", "Al", "Al", "Al", "Al", "Al", "Al", "Al", "Al", "N", "N", "N", "N", "N", "N", "N", "N", "Al", "Al", "Al", "Al", "Al", "Al", "Al", "Al", "N", "N", "N", "N", "N", "N", "N", "N", "Al", "Al", "Al", "Al", "Al", "Al", "Al", "Al", "N", "N", "N", "N", "N", "N", "N", "N", "Al", "Al", "Al", "Al", "Al", "Al", "Al", "Al", "N", "N", "N", "N", "N", "N", "N", "N", "Al", "Al", "Al", "Al", "Al", "Al", "Al", "Al", "N", "N", "N", "N", "N", "N", "N", "N", "Al", "Al", "Al", "Al", "Al", "Al", "Al", "Al", "N", "N", "N", "N", "N", "N", "N", "N", "Al", "Al", "Al", "Al", "Al", "Al", "Al", "Al", "N", "N", "N", "N", "N", "N", "N", "N", "Al", "Al", "Al", "Al", "Al", "Al", "Al", "Al", "N", "N", "N", "N", "N", "N", "N", "N", "Cr", "Cr", "Cr", "Cr", "Cr", "Cr", "Cr", "Cr", "Cr", "Cr", "Cr", "Cr", "Cr", "Cr", "Cr", "Cr", "Cr", "Cr", "Cr", "Cr", "Cr", "Cr", "Cr", "Cr", "Cr", "Cr", "Cr", "Cr", "Cr", "Cr", "Cr", "Cr", "Cr", "Cr", "Cr", "Cr", "Cr", "Cr", "Cr", "Cr", "Cr", "Cr", "Cr", "Cr", "Cr", "Cr", "Cr", "Cr", "Cr", "Cr", "Cr", "Cr", "Cr", "Cr", "Cr", "Cr", "Cr", "Cr", "Cr", "Cr"], "cartesian_positions_angstrom": [[-2.676, -1.084, -14.181], [-0.403, -9.153, -14.132], [-4.247, -2.872, -14.138], [-4.989, -0.172, -14.115], [-0.352, -1.996, -14.12], [1.952, -10.071, -14.112], [1.195, -7.37, -14.086], [-2.749, -8.266, -14.074], [-1.254, -6.465, -14.059], [-3.51, -5.586, -14.055], [0.378, -4.679, -14.055], [-1.945, -3.79, -14.06], [-4.52, -1.653, -12.285], [-0.727, -0.563, -12.248], [-0.793, -7.835, -12.222], [0.635, -5.944, -12.201], [-2.237, -2.457, -12.186], [1.421, -8.675, -12.163], [0.014, -3.18, -12.11], [-2.312, -9.648, -12.095], [-3.866, -4.296, -12.057], [-1.568, -5.151, -12.044], [0.065, -10.579, -12.036], [-3.218, -7.004, -11.814], [-4.7, -2.767, -10.428], [-3.044, -5.367, -10.381], [-1.639, -8.101, -10.362], [3.102, -10.751, -10.32], [-1.485, -2.694, -10.267], [-0.043, -5.421, -10.261], [1.628, -8.021, -10.227], [-0.008, -10.75, -10.097], [0.004, -8.935, -9.725], [-3.059, -3.567, -9.688], [-4.682, -0.903, -9.696], [1.544, -6.252, -9.654], [-1.545, -6.333, -9.637], [-1.544, -0.891, -9.664], [-3.134, -9.004, -9.611], [-0.004, -3.642, -9.598], [-3.107, -3.584, -7.822], [-0.003, -8.93, -7.819], [-4.674, -0.924, -7.809], [1.561, -6.254, -7.794], [-1.567, -6.284, -7.785], [-1.539, -0.903, -7.782], [-3.098, -8.977, -7.759], [0.006, -3.6, -7.759], [-0.004, -10.751, -7.216], [1.551, -8.066, -7.17], [-3.107, -5.371, -7.158], [-1.553, -2.684, -7.161], [-4.655, -2.69, -7.155], [-1.55, -8.077, -7.148], [0.004, -0.017, -7.152], [-0.003, -5.391, -7.147], [-1.553, -8.069, -5.276], [-3.106, -5.376, -5.285], [-4.655, -2.693, -5.282], [1.553, -8.067, -5.289], [-0.002, -5.384, -5.278], [-1.556, -2.694, -5.285], [-3.109, 0.003, -5.313], [0.002, -0.004, -5.277], [-3.107, -8.968, -4.668], [1.554, -6.279, -4.665], [-0.0, -3.586, -4.667], [0.001, -8.97, -4.672], [-1.555, -6.278, -4.662], [-3.105, -3.586, -4.661], [-4.654, -0.894, -4.67], [-1.559, -0.894, -4.675], [-3.106, -8.966, -2.781], [1.553, -6.276, -2.781], [0.0, -3.586, -2.781], [0.0, -8.966, -2.781], [-1.553, -6.276, -2.781], [-3.106, -3.586, -2.781], [-4.659, -0.897, -2.781], [-1.553, -0.897, -2.781], [-1.553, -8.069, -2.193], [-3.106, -5.38, -2.193], [-4.659, -2.69, -2.193], [1.553, -8.069, -2.193], [0.0, -5.38, -2.193], [-1.553, -2.69, -2.193], [-3.106, 0.0, -2.193], [0.0, 0.0, -2.193], [-1.553, -8.069, -0.294], [-3.106, -5.38, -0.294], [-4.659, -2.69, -0.294], [1.553, -8.069, -0.294], [0.0, -5.38, -0.294], [-1.553, -2.69, -0.294], [-3.106, 0.0, -0.294], [0.0, 0.0, -0.294], [-3.106, -8.966, 0.294], [1.553, -6.276, 0.294], [0.0, -3.586, 0.294], [0.0, -8.966, 0.294], [-1.553, -6.276, 0.294], [-3.106, -3.586, 0.294], [-4.659, -0.897, 0.294], [-1.553, -0.897, 0.294], [-3.106, -8.966, 2.193], [1.553, -6.276, 2.193], [0.0, -3.586, 2.193], [0.0, -8.966, 2.193], [-1.553, -6.276, 2.193], [-3.106, -3.586, 2.193], [-4.659, -0.897, 2.193], [-1.553, -0.897, 2.193], [-1.553, -8.069, 2.781], [-3.106, -5.38, 2.781], [-4.659, -2.69, 2.781], [1.553, -8.069, 2.781], [0.0, -5.38, 2.781], [-1.553, -2.69, 2.781], [-3.106, 0.0, 2.781], [0.0, 0.0, 2.781], [-1.546, -8.069, 4.685], [-3.113, -5.38, 4.68], [-4.663, -2.687, 4.682], [1.562, -8.072, 4.683], [-0.006, -5.382, 4.684], [-1.559, -2.69, 4.682], [-3.103, 0.0, 4.686], [0.004, 0.002, 4.683], [-3.096, -8.964, 5.277], [1.548, -6.28, 5.27], [-0.005, -3.586, 5.264], [0.01, -8.964, 5.274], [-1.564, -6.276, 5.272], [-3.113, -3.588, 5.269], [-4.658, -0.894, 5.272], [-1.548, -0.896, 5.269], [-0.011, -3.585, 7.162], [-1.538, -0.897, 7.171], [1.534, -6.285, 7.172], [-1.584, -6.272, 7.174], [-3.124, -3.587, 7.172], [-4.654, -0.89, 7.179], [0.029, -8.964, 7.179], [-3.074, -8.959, 7.185], [-0.025, -5.382, 7.734], [-1.568, -2.694, 7.745], [-3.088, -0.002, 7.751], [-4.676, -2.686, 7.751], [-3.099, -10.749, 7.768], [-1.514, -8.059, 7.771], [-3.144, -5.377, 7.77], [1.585, -8.072, 7.775], [-0.06, -5.378, 9.619], [-1.586, -2.711, 9.644], [-3.069, -0.027, 9.647], [-4.705, -2.676, 9.66], [-1.442, -8.041, 9.681], [-3.094, -10.737, 9.687], [-3.208, -5.371, 9.689], [1.642, -8.084, 9.692], [-0.039, -3.607, 10.202], [-4.642, -0.881, 10.213], [-3.159, -3.564, 10.252], [-1.524, -0.929, 10.248], [-1.616, -6.234, 10.25], [1.44, -6.304, 10.263], [-2.983, -8.944, 10.274], [0.11, -9.01, 10.271], [0.835, -6.569, 12.084], [-0.054, -3.817, 12.086], [-4.614, -0.74, 12.088], [-2.456, -8.804, 12.116], [-1.951, -5.937, 12.13], [0.478, -9.399, 12.137], [-1.366, -1.199, 12.143], [-3.24, -3.348, 12.161], [-1.203, -9.884, 13.188], [-0.37, -5.436, 13.197], [-3.479, -1.743, 13.217], [-1.238, -2.827, 13.219], [-4.913, -3.62, 13.289], [0.241, -0.963, 13.298], [-1.957, -7.336, 13.332], [0.346, -8.002, 13.342], [-2.697, -4.658, 13.378], [1.105, -10.722, 13.386], [-4.189, -6.311, 13.428], [2.55, -9.031, 13.432], [-5.455, -2.292, 15.218], [-3.139, -10.378, 15.293], [-4.669, -4.963, 15.298], [-0.789, -4.092, 15.314], [-3.916, -0.492, 15.322], [-3.908, -7.673, 15.364], [-0.029, -6.754, 15.365], [-1.569, -8.59, 15.365], [-1.608, -1.415, 15.375], [-3.095, -3.178, 15.377], [-2.295, -5.897, 15.412], [0.69, -9.455, 15.426], [-1.166, -2.735, 17.343], [-5.072, -3.634, 17.351], [-2.735, -4.532, 17.355], [-0.383, -5.426, 17.36], [-4.29, -6.324, 17.369], [-1.962, -7.223, 17.37], [0.363, -8.125, 17.372], [-3.52, -9.024, 17.371], [-1.22, -9.923, 17.368], [-1.972, -0.056, 17.358], [-5.85, -0.954, 17.356], [-3.542, -1.854, 17.347], [-0.8, -4.083, 19.378], [-4.68, -4.979, 19.378], [-2.345, -5.876, 19.376], [-0.019, -6.774, 19.374], [-3.903, -7.674, 19.378], [-1.576, -8.574, 19.377], [0.745, -9.473, 19.379], [-3.138, -10.37, 19.384], [-3.913, -0.506, 19.384], [-1.588, -1.401, 19.384], [-5.466, -2.294, 19.384], [-3.13, -3.188, 19.378], [-0.414, -5.428, 21.392], [-4.285, -6.324, 21.38], [-1.947, -7.219, 21.376], [0.367, -8.124, 21.376], [-3.507, -9.024, 21.38], [-1.198, -9.918, 21.394], [-1.971, -0.064, 21.401], [-5.86, -0.954, 21.408], [-3.537, -1.844, 21.414], [-1.202, -2.743, 21.403], [-5.082, -3.634, 21.399], [-2.743, -4.524, 21.39]]}, "structure_relaxed_in_r2scan": {"lattice_angstrom": [[-6.212, 0.0, 0.0], [3.106, -10.759, 0.0], [-4.405, 4.348, 37.569]], "species": ["Cr", "Cr", "Cr", "Cr", "Cr", "Cr", "Cr", "Cr", "Cr", "Cr", "Cr", "Cr", "Cr", "Cr", "Cr", "Cr", "Cr", "Cr", "Cr", "Cr", "Cr", "Cr", "Cr", "Cr", "N", "N", "N", "N", "N", "N", "N", "N", "Al", "Al", "Al", "Al", "Al", "Al", "Al", "Al", "N", "N", "N", "N", "N", "N", "N", "N", "Al", "Al", "Al", "Al", "Al", "Al", "Al", "Al", "N", "N", "N", "N", "N", "N", "N", "N", "Al", "Al", "Al", "Al", "Al", "Al", "Al", "Al", "N", "N", "N", "N", "N", "N", "N", "N", "Al", "Al", "Al", "Al", "Al", "Al", "Al", "Al", "N", "N", "N", "N", "N", "N", "N", "N", "Al", "Al", "Al", "Al", "Al", "Al", "Al", "Al", "N", "N", "N", "N", "N", "N", "N", "N", "Al", "Al", "Al", "Al", "Al", "Al", "Al", "Al", "N", "N", "N", "N", "N", "N", "N", "N", "Al", "Al", "Al", "Al", "Al", "Al", "Al", "Al", "N", "N", "N", "N", "N", "N", "N", "N", "Al", "Al", "Al", "Al", "Al", "Al", "Al", "Al", "N", "N", "N", "N", "N", "N", "N", "N", "Al", "Al", "Al", "Al", "Al", "Al", "Al", "Al", "N", "N", "N", "N", "N", "N", "N", "N", "Cr", "Cr", "Cr", "Cr", "Cr", "Cr", "Cr", "Cr", "Cr", "Cr", "Cr", "Cr", "Cr", "Cr", "Cr", "Cr", "Cr", "Cr", "Cr", "Cr", "Cr", "Cr", "Cr", "Cr", "Cr", "Cr", "Cr", "Cr", "Cr", "Cr", "Cr", "Cr", "Cr", "Cr", "Cr", "Cr", "Cr", "Cr", "Cr", "Cr", "Cr", "Cr", "Cr", "Cr", "Cr", "Cr", "Cr", "Cr", "Cr", "Cr", "Cr", "Cr", "Cr", "Cr", "Cr", "Cr", "Cr", "Cr", "Cr", "Cr"], "cartesian_positions_angstrom": [[-2.553, -1.259, -14.203], [-0.305, -9.338, -14.177], [-4.07, -3.055, -14.181], [-4.887, -0.358, -14.148], [-0.225, -2.175, -14.164], [2.041, -10.246, -14.157], [1.262, -7.563, -14.136], [-2.646, -8.442, -14.116], [-1.127, -6.644, -14.122], [-3.398, -5.758, -14.088], [0.506, -4.863, -14.143], [-1.791, -3.958, -14.152], [-4.362, -1.838, -12.26], [-0.622, -0.745, -12.256], [-0.799, -7.984, -12.196], [0.683, -6.159, -12.219], [-2.031, -2.595, -12.107], [1.488, -8.82, -12.2], [0.239, -3.453, -12.284], [-2.241, -9.871, -12.203], [-3.658, -4.48, -12.213], [-1.437, -5.269, -12.144], [0.114, -10.705, -12.079], [-3.129, -7.154, -11.864], [-4.754, -2.719, -10.326], [-3.039, -5.4, -10.358], [-1.571, -8.058, -10.27], [3.093, -10.765, -10.291], [-1.602, -2.693, -10.137], [0.002, -5.389, -10.287], [1.648, -8.039, -10.261], [-0.025, -10.758, -10.101], [0.025, -8.949, -9.715], [-3.153, -3.583, -9.684], [-4.7, -0.912, -9.676], [1.577, -6.254, -9.665], [-1.511, -6.296, -9.635], [-1.572, -0.893, -9.649], [-3.089, -9.006, -9.64], [-0.053, -3.597, -9.61], [-3.138, -3.603, -7.778], [0.014, -8.938, -7.789], [-4.673, -0.915, -7.763], [1.566, -6.27, -7.78], [-1.553, -6.274, -7.758], [-1.544, -0.895, -7.742], [-3.088, -8.976, -7.755], [-0.01, -3.604, -7.738], [-0.004, -10.75, -7.206], [1.565, -8.072, -7.176], [-3.105, -5.377, -7.157], [-1.574, -2.69, -7.181], [-4.672, -2.693, -7.157], [-1.539, -8.074, -7.166], [0.001, -0.011, -7.154], [0.006, -5.388, -7.153], [-1.549, -8.07, -5.272], [-3.104, -5.381, -5.269], [-4.662, -2.692, -5.267], [1.558, -8.068, -5.278], [0.003, -5.385, -5.267], [-1.561, -2.695, -5.28], [-3.109, 0.004, -5.291], [0.0, -0.002, -5.263], [-3.103, -8.968, -4.676], [1.556, -6.28, -4.672], [-0.006, -3.586, -4.677], [0.004, -8.969, -4.68], [-1.551, -6.28, -4.673], [-3.109, -3.586, -4.672], [-4.656, -0.894, -4.678], [-1.559, -0.897, -4.684], [-3.106, -8.966, -2.781], [1.553, -6.276, -2.781], [0.0, -3.586, -2.781], [0.0, -8.966, -2.781], [-1.553, -6.276, -2.781], [-3.106, -3.586, -2.781], [-4.659, -0.897, -2.781], [-1.553, -0.897, -2.781], [-1.553, -8.069, -2.193], [-3.106, -5.38, -2.193], [-4.659, -2.69, -2.193], [1.553, -8.069, -2.193], [0.0, -5.38, -2.193], [-1.553, -2.69, -2.193], [-3.106, 0.0, -2.193], [0.0, 0.0, -2.193], [-1.553, -8.069, -0.294], [-3.106, -5.38, -0.294], [-4.659, -2.69, -0.294], [1.553, -8.069, -0.294], [0.0, -5.38, -0.294], [-1.553, -2.69, -0.294], [-3.106, 0.0, -0.294], [0.0, 0.0, -0.294], [-3.106, -8.966, 0.294], [1.553, -6.276, 0.294], [0.0, -3.586, 0.294], [0.0, -8.966, 0.294], [-1.553, -6.276, 0.294], [-3.106, -3.586, 0.294], [-4.659, -0.897, 0.294], [-1.553, -0.897, 0.294], [-3.106, -8.966, 2.193], [1.553, -6.276, 2.193], [0.0, -3.586, 2.193], [0.0, -8.966, 2.193], [-1.553, -6.276, 2.193], [-3.106, -3.586, 2.193], [-4.659, -0.897, 2.193], [-1.553, -0.897, 2.193], [-1.553, -8.069, 2.781], [-3.106, -5.38, 2.781], [-4.659, -2.69, 2.781], [1.553, -8.069, 2.781], [0.0, -5.38, 2.781], [-1.553, -2.69, 2.781], [-3.106, 0.0, 2.781], [0.0, 0.0, 2.781], [-1.544, -8.067, 4.677], [-3.114, -5.38, 4.673], [-4.664, -2.687, 4.674], [1.562, -8.071, 4.676], [-0.007, -5.382, 4.676], [-1.559, -2.691, 4.674], [-3.101, 0.002, 4.678], [0.004, 0.003, 4.676], [-3.094, -8.963, 5.28], [1.546, -6.28, 5.275], [-0.005, -3.588, 5.267], [0.011, -8.964, 5.279], [-1.565, -6.276, 5.276], [-3.114, -3.588, 5.272], [-4.656, -0.894, 5.274], [-1.546, -0.897, 5.273], [-0.014, -3.59, 7.156], [-1.533, -0.897, 7.167], [1.529, -6.288, 7.168], [-1.586, -6.276, 7.17], [-3.127, -3.59, 7.167], [-4.65, -0.89, 7.169], [0.03, -8.966, 7.176], [-3.071, -8.958, 7.177], [-0.03, -5.384, 7.749], [-1.569, -2.696, 7.752], [-3.085, -0.004, 7.764], [-4.681, -2.685, 7.754], [-3.092, -10.746, 7.775], [-1.512, -8.061, 7.789], [-3.147, -5.382, 7.778], [1.588, -8.074, 7.788], [-0.076, -5.379, 9.625], [-1.592, -2.713, 9.639], [-3.06, -0.033, 9.65], [-4.718, -2.675, 9.647], [-1.432, -8.042, 9.692], [-3.076, -10.732, 9.679], [-3.22, -5.371, 9.682], [1.649, -8.086, 9.691], [-0.045, -3.608, 10.223], [-4.635, -0.886, 10.231], [-3.174, -3.564, 10.246], [-1.502, -0.929, 10.252], [-1.633, -6.235, 10.277], [1.426, -6.311, 10.277], [-2.974, -8.944, 10.294], [0.124, -9.018, 10.296], [0.802, -6.6, 12.082], [-0.076, -3.831, 12.093], [-4.577, -0.765, 12.098], [-2.421, -8.79, 12.126], [-2.063, -5.936, 12.133], [0.543, -9.426, 12.127], [-1.246, -1.191, 12.111], [-3.295, -3.342, 12.124], [-1.204, -9.929, 13.203], [-0.354, -5.422, 13.204], [-3.52, -1.818, 13.25], [-1.184, -2.774, 13.227], [-4.95, -3.638, 13.361], [0.287, -0.96, 13.359], [-1.972, -7.332, 13.325], [0.383, -8.03, 13.326], [-2.692, -4.601, 13.348], [1.118, -10.781, 13.35], [-4.173, -6.325, 13.427], [2.566, -9.042, 13.453], [-5.45, -2.307, 15.287], [-3.134, -10.379, 15.327], [-4.657, -4.985, 15.314], [-0.788, -4.099, 15.328], [-3.899, -0.5, 15.338], [-3.9, -7.679, 15.356], [-0.015, -6.763, 15.363], [-1.567, -8.597, 15.366], [-1.598, -1.414, 15.373], [-3.084, -3.197, 15.38], [-2.285, -5.907, 15.404], [0.696, -9.46, 15.413], [-1.163, -2.752, 17.364], [-5.06, -3.643, 17.371], [-2.73, -4.536, 17.361], [-0.375, -5.437, 17.366], [-4.274, -6.329, 17.378], [-1.953, -7.232, 17.373], [0.376, -8.128, 17.372], [-3.513, -9.031, 17.383], [-1.204, -9.925, 17.375], [-1.958, -0.066, 17.365], [-5.84, -0.96, 17.373], [-3.526, -1.852, 17.366], [-0.798, -4.088, 19.39], [-4.67, -4.982, 19.386], [-2.336, -5.887, 19.391], [-0.011, -6.775, 19.387], [-3.89, -7.68, 19.378], [-1.555, -8.583, 19.386], [0.766, -9.473, 19.389], [-3.124, -10.377, 19.384], [-3.895, -0.516, 19.394], [-1.576, -1.404, 19.393], [-5.454, -2.301, 19.384], [-3.122, -3.198, 19.394], [-0.409, -5.439, 21.401], [-4.28, -6.333, 21.401], [-1.938, -7.219, 21.386], [0.393, -8.134, 21.389], [-3.479, -9.023, 21.398], [-1.165, -9.916, 21.39], [-1.945, -0.072, 21.404], [-5.848, -0.958, 21.419], [-3.526, -1.854, 21.416], [-1.192, -2.755, 21.406], [-5.08, -3.65, 21.42], [-2.746, -4.534, 21.399]]}}, {"contact_face": "(110)", "contact_strains_percent": [2.1, -3.7], "area_angstrom2": 50.1, "formula": "Al54Cr63N60", "electron_barrier_eV": 3.33, "hole_barrier_eV": 2.28, "interface_energy_J_per_m2": 2.72, "rough_electron_barrier_at_the_opposite_face_eV": 1.9, "k_mesh": [4, 4, 1], "largest_force_eV_per_angstrom": 0.149, "relaxation_settled": true, "thickest_mixed_layer_angstrom": 0.0, "contact_atoms": 63, "contact_atoms_over_3.6_angstrom_from_the_semiconductors": 39, "structure_from_the_learned_potential": {"lattice_angstrom": [[-6.212, 0.0, 0.0], [1.553, -8.069, 0.0], [-1.131, 1.063, 37.49]], "species": ["Cr", "Cr", "Cr", "Cr", "Cr", "Cr", "Cr", "Cr", "Cr", "Cr", "Cr", "Cr", "Cr", "Cr", "Cr", "Cr", "Cr", "Cr", "N", "N", "N", "N", "N", "N", "Al", "Al", "Al", "Al", "Al", "Al", "N", "N", "N", "N", "N", "N", "Al", "Al", "Al", "Al", "Al", "Al", "N", "N", "N", "N", "N", "N", "Al", "Al", "Al", "Al", "Al", "Al", "N", "N", "N", "N", "N", "N", "Al", "Al", "Al", "Al", "Al", "Al", "N", "N", "N", "N", "N", "N", "Al", "Al", "Al", "Al", "Al", "Al", "N", "N", "N", "N", "N", "N", "Al", "Al", "Al", "Al", "Al", "Al", "N", "N", "N", "N", "N", "N", "Al", "Al", "Al", "Al", "Al", "Al", "N", "N", "N", "N", "N", "N", "Al", "Al", "Al", "Al", "Al", "Al", "N", "N", "N", "N", "N", "N", "Al", "Al", "Al", "Al", "Al", "Al", "N", "N", "N", "N", "N", "N", "Cr", "Cr", "Cr", "Cr", "Cr", "Cr", "Cr", "Cr", "Cr", "Cr", "Cr", "Cr", "Cr", "Cr", "Cr", "Cr", "Cr", "Cr", "Cr", "Cr", "Cr", "Cr", "Cr", "Cr", "Cr", "Cr", "Cr", "Cr", "Cr", "Cr", "Cr", "Cr", "Cr", "Cr", "Cr", "Cr", "Cr", "Cr", "Cr", "Cr", "Cr", "Cr", "Cr", "Cr", "Cr"], "cartesian_positions_angstrom": [[1.012, -6.907, -14.143], [-2.949, -7.834, -14.108], [-2.226, -0.615, -14.097], [-3.985, -2.452, -14.102], [-3.465, -5.146, -14.096], [-1.245, -6.007, -14.099], [0.448, -4.21, -14.069], [0.029, -1.52, -14.061], [-1.786, -3.346, -14.041], [-1.985, -2.064, -12.224], [0.66, -5.524, -12.198], [-3.257, -6.402, -12.202], [-0.948, -7.429, -12.191], [0.222, -2.778, -12.12], [-4.06, -1.152, -12.06], [-3.913, -3.885, -12.054], [-0.196, -0.064, -12.038], [-1.503, -4.697, -11.811], [-3.073, -5.302, -10.4], [-4.618, -2.662, -10.398], [-1.427, -2.739, -10.354], [-3.171, -0.053, -10.284], [-0.054, -5.382, -10.245], [-0.033, -0.022, -10.093], [-4.678, -6.275, -9.728], [-1.583, -0.919, -9.685], [-1.576, -6.328, -9.671], [-3.03, -3.538, -9.662], [0.073, -3.616, -9.627], [-4.706, -0.891, -9.587], [-4.652, -6.251, -7.827], [-3.092, -3.578, -7.813], [-1.568, -6.286, -7.803], [-1.578, -0.915, -7.793], [0.02, -3.579, -7.778], [-4.659, -0.916, -7.746], [1.535, -8.061, -7.192], [0.0, -5.387, -7.178], [-3.11, -5.381, -7.172], [-3.109, -0.008, -7.151], [-1.541, -2.685, -7.151], [-4.646, -2.696, -7.134], [-3.107, -5.378, -5.293], [-4.654, -2.696, -5.27], [-0.002, -5.383, -5.297], [-1.55, -2.694, -5.28], [-3.107, 0.002, -5.278], [-0.005, 0.004, -5.3], [-4.661, -6.277, -4.672], [0.001, -3.593, -4.664], [-1.554, -6.276, -4.668], [-3.102, -3.59, -4.66], [-4.664, -0.894, -4.67], [-1.552, -0.895, -4.667], [-4.659, -6.276, -2.781], [0.0, -3.586, -2.781], [-1.553, -6.276, -2.781], [-3.106, -3.586, -2.781], [-4.659, -0.897, -2.781], [-1.553, -0.897, -2.781], [-3.106, -5.38, -2.193], [-4.659, -2.69, -2.193], [0.0, -5.38, -2.193], [-1.553, -2.69, -2.193], [-3.106, 0.0, -2.193], [0.0, 0.0, -2.193], [-3.106, -5.38, -0.294], [-4.659, -2.69, -0.294], [0.0, -5.38, -0.294], [-1.553, -2.69, -0.294], [-3.106, 0.0, -0.294], [0.0, 0.0, -0.294], [-4.659, -6.276, 0.294], [0.0, -3.586, 0.294], [-1.553, -6.276, 0.294], [-3.106, -3.586, 0.294], [-4.659, -0.897, 0.294], [-1.553, -0.897, 0.294], [-4.659, -6.276, 2.193], [0.0, -3.586, 2.193], [-1.553, -6.276, 2.193], [-3.106, -3.586, 2.193], [-4.659, -0.897, 2.193], [-1.553, -0.897, 2.193], [-3.106, -5.38, 2.781], [-4.659, -2.69, 2.781], [0.0, -5.38, 2.781], [-1.553, -2.69, 2.781], [-3.106, 0.0, 2.781], [0.0, 0.0, 2.781], [-3.102, -5.382, 4.68], [-4.662, -2.69, 4.683], [0.005, -5.378, 4.683], [-1.558, -2.689, 4.68], [-3.105, 0.003, 4.681], [-0.002, -0.001, 4.684], [-4.654, -6.276, 5.273], [-0.008, -3.584, 5.271], [-1.546, -6.273, 5.272], [-3.11, -3.59, 5.268], [-4.657, -0.894, 5.267], [-1.557, -0.898, 5.273], [-4.653, -0.892, 7.167], [-3.12, -3.597, 7.17], [-0.021, -3.578, 7.175], [-4.642, -6.277, 7.178], [-1.53, -6.265, 7.177], [-1.563, -0.9, 7.18], [-4.672, -2.689, 7.738], [-0.001, -0.008, 7.747], [-1.556, -8.053, 7.76], [0.028, -5.368, 7.765], [-1.584, -2.693, 7.768], [-3.085, -5.384, 7.77], [-4.694, -2.687, 9.625], [-0.005, -0.034, 9.645], [-1.564, -8.03, 9.672], [0.085, -5.347, 9.675], [-3.049, -5.401, 9.686], [-1.64, -2.696, 9.69], [-4.654, -0.911, 10.217], [-1.581, -0.884, 10.228], [-0.041, -3.539, 10.242], [-4.591, -6.322, 10.251], [-3.203, -3.623, 10.269], [-1.459, -6.24, 10.272], [-4.511, -1.142, 12.099], [-1.693, -0.682, 12.106], [-3.715, -3.899, 12.116], [-1.016, -6.019, 12.133], [-0.248, -3.19, 12.124], [-4.357, -6.693, 12.126], [0.18, -7.171, 13.202], [-4.866, -2.714, 13.215], [-3.113, -0.919, 13.297], [-0.376, -4.593, 13.317], [-5.368, -0.014, 13.322], [-0.889, -1.836, 13.328], [-4.347, -5.298, 13.334], [-2.508, -3.565, 13.428], [-2.233, -6.339, 13.425], [-1.843, -7.651, 15.29], [-2.863, -2.251, 15.3], [-2.358, -4.954, 15.33], [-1.128, -0.457, 15.347], [-5.131, -1.378, 15.348], [-0.104, -5.864, 15.364], [-4.607, -4.04, 15.369], [-0.586, -3.162, 15.4], [-4.132, -6.749, 15.403], [-0.893, -1.817, 17.362], [-4.837, -2.708, 17.354], [-2.612, -3.607, 17.364], [-0.379, -4.505, 17.356], [-4.337, -5.404, 17.357], [-2.101, -6.302, 17.361], [0.124, -7.202, 17.354], [-5.371, -0.023, 17.357], [-3.131, -0.92, 17.354], [-0.629, -3.16, 19.372], [-4.605, -4.058, 19.371], [-2.359, -4.954, 19.374], [-0.113, -5.852, 19.371], [-4.085, -6.75, 19.368], [-1.841, -7.647, 19.37], [-1.145, -0.473, 19.375], [-5.118, -1.369, 19.377], [-2.876, -2.265, 19.378], [-0.38, -4.502, 21.38], [-4.34, -5.398, 21.383], [-2.099, -6.306, 21.377], [0.15, -7.196, 21.374], [-5.369, -0.021, 21.391], [-3.124, -0.926, 21.385], [-0.901, -1.818, 21.392], [-4.871, -2.708, 21.387], [-2.622, -3.615, 21.376]]}, "structure_relaxed_in_r2scan": {"lattice_angstrom": [[-6.212, 0.0, 0.0], [1.553, -8.069, 0.0], [-1.094, 0.876, 37.541]], "species": ["Cr", "Cr", "Cr", "Cr", "Cr", "Cr", "Cr", "Cr", "Cr", "Cr", "Cr", "Cr", "Cr", "Cr", "Cr", "Cr", "Cr", "Cr", "N", "N", "N", "N", "N", "N", "Al", "Al", "Al", "Al", "Al", "Al", "N", "N", "N", "N", "N", "N", "Al", "Al", "Al", "Al", "Al", "Al", "N", "N", "N", "N", "N", "N", "Al", "Al", "Al", "Al", "Al", "Al", "N", "N", "N", "N", "N", "N", "Al", "Al", "Al", "Al", "Al", "Al", "N", "N", "N", "N", "N", "N", "Al", "Al", "Al", "Al", "Al", "Al", "N", "N", "N", "N", "N", "N", "Al", "Al", "Al", "Al", "Al", "Al", "N", "N", "N", "N", "N", "N", "Al", "Al", "Al", "Al", "Al", "Al", "N", "N", "N", "N", "N", "N", "Al", "Al", "Al", "Al", "Al", "Al", "N", "N", "N", "N", "N", "N", "Al", "Al", "Al", "Al", "Al", "Al", "N", "N", "N", "N", "N", "N", "Cr", "Cr", "Cr", "Cr", "Cr", "Cr", "Cr", "Cr", "Cr", "Cr", "Cr", "Cr", "Cr", "Cr", "Cr", "Cr", "Cr", "Cr", "Cr", "Cr", "Cr", "Cr", "Cr", "Cr", "Cr", "Cr", "Cr", "Cr", "Cr", "Cr", "Cr", "Cr", "Cr", "Cr", "Cr", "Cr", "Cr", "Cr", "Cr", "Cr", "Cr", "Cr", "Cr", "Cr", "Cr"], "cartesian_positions_angstrom": [[0.986, -6.723, -14.171], [-2.972, -7.639, -14.151], [-2.243, -0.441, -14.15], [-4.02, -2.261, -14.135], [-3.503, -4.95, -14.112], [-1.27, -5.825, -14.119], [0.406, -4.036, -14.116], [-0.025, -1.341, -14.127], [-1.782, -3.15, -14.087], [-1.972, -1.871, -12.221], [0.593, -5.397, -12.193], [-3.302, -6.195, -12.209], [-0.976, -7.257, -12.22], [0.219, -2.645, -12.169], [-4.162, -0.842, -12.232], [-3.919, -3.511, -12.232], [-0.209, 0.039, -12.099], [-1.595, -4.53, -11.881], [-3.051, -5.345, -10.283], [-4.654, -2.697, -10.301], [-1.493, -2.708, -10.335], [-3.163, -0.025, -10.304], [-0.051, -5.359, -10.23], [-0.022, -0.004, -10.098], [-4.661, -6.261, -9.716], [-1.578, -0.895, -9.689], [-1.57, -6.315, -9.648], [-3.086, -3.561, -9.655], [0.036, -3.595, -9.629], [-4.692, -0.903, -9.617], [-4.652, -6.248, -7.786], [-3.097, -3.579, -7.775], [-1.553, -6.289, -7.759], [-1.576, -0.909, -7.774], [0.004, -3.579, -7.751], [-4.657, -0.908, -7.74], [1.54, -8.057, -7.207], [0.003, -5.383, -7.174], [-3.103, -5.379, -7.173], [-3.109, -0.008, -7.155], [-1.55, -2.683, -7.157], [-4.653, -2.691, -7.15], [-3.106, -5.376, -5.277], [-4.656, -2.693, -5.266], [0.001, -5.379, -5.278], [-1.552, -2.688, -5.269], [-3.107, 0.001, -5.266], [-0.004, 0.003, -5.295], [-4.659, -6.278, -4.68], [0.0, -3.59, -4.673], [-1.552, -6.275, -4.676], [-3.103, -3.587, -4.67], [-4.664, -0.894, -4.679], [-1.551, -0.893, -4.676], [-4.659, -6.276, -2.781], [0.0, -3.586, -2.781], [-1.553, -6.276, -2.781], [-3.106, -3.586, -2.781], [-4.659, -0.897, -2.781], [-1.553, -0.897, -2.781], [-3.106, -5.38, -2.193], [-4.659, -2.69, -2.193], [0.0, -5.38, -2.193], [-1.553, -2.69, -2.193], [-3.106, 0.0, -2.193], [0.0, 0.0, -2.193], [-3.106, -5.38, -0.294], [-4.659, -2.69, -0.294], [0.0, -5.38, -0.294], [-1.553, -2.69, -0.294], [-3.106, 0.0, -0.294], [0.0, 0.0, -0.294], [-4.659, -6.276, 0.294], [0.0, -3.586, 0.294], [-1.553, -6.276, 0.294], [-3.106, -3.586, 0.294], [-4.659, -0.897, 0.294], [-1.553, -0.897, 0.294], [-4.659, -6.276, 2.193], [0.0, -3.586, 2.193], [-1.553, -6.276, 2.193], [-3.106, -3.586, 2.193], [-4.659, -0.897, 2.193], [-1.553, -0.897, 2.193], [-3.106, -5.38, 2.781], [-4.659, -2.69, 2.781], [0.0, -5.38, 2.781], [-1.553, -2.69, 2.781], [-3.106, 0.0, 2.781], [0.0, 0.0, 2.781], [-3.101, -5.381, 4.674], [-4.664, -2.69, 4.676], [0.006, -5.377, 4.676], [-1.559, -2.69, 4.674], [-3.105, 0.004, 4.675], [-0.002, -0.001, 4.678], [-4.652, -6.277, 5.277], [-0.008, -3.585, 5.277], [-1.544, -6.273, 5.277], [-3.11, -3.59, 5.273], [-4.657, -0.895, 5.27], [-1.557, -0.899, 5.277], [-4.654, -0.894, 7.16], [-3.123, -3.599, 7.165], [-0.023, -3.583, 7.172], [-4.64, -6.282, 7.173], [-1.526, -6.268, 7.172], [-1.562, -0.901, 7.174], [-4.675, -2.69, 7.749], [-0.001, -0.011, 7.761], [-1.556, -8.056, 7.77], [0.032, -5.372, 7.78], [-1.586, -2.695, 7.778], [-3.082, -5.388, 7.778], [-4.707, -2.689, 9.625], [-0.006, -0.037, 9.649], [-1.564, -8.032, 9.669], [0.097, -5.351, 9.681], [-3.04, -5.403, 9.678], [-1.648, -2.699, 9.685], [-4.652, -0.915, 10.238], [-1.584, -0.889, 10.241], [-0.051, -3.545, 10.26], [-4.575, -6.327, 10.27], [-3.214, -3.628, 10.277], [-1.452, -6.245, 10.284], [-4.51, -1.148, 12.099], [-1.697, -0.707, 12.101], [-3.742, -3.905, 12.106], [-0.985, -6.038, 12.132], [-0.323, -3.222, 12.123], [-4.27, -6.697, 12.118], [0.16, -7.227, 13.21], [-4.834, -2.692, 13.233], [-3.11, -0.932, 13.368], [-0.398, -4.61, 13.304], [-5.35, -0.02, 13.322], [-0.888, -1.85, 13.318], [-4.318, -5.308, 13.31], [-2.51, -3.587, 13.434], [-2.224, -6.341, 13.438], [-1.833, -7.656, 15.328], [-2.858, -2.272, 15.334], [-2.354, -4.965, 15.345], [-1.121, -0.475, 15.357], [-5.124, -1.384, 15.361], [-0.105, -5.877, 15.355], [-4.596, -4.049, 15.361], [-0.575, -3.178, 15.399], [-4.131, -6.755, 15.397], [-0.891, -1.825, 17.367], [-4.834, -2.718, 17.367], [-2.605, -3.618, 17.375], [-0.372, -4.516, 17.362], [-4.33, -5.406, 17.365], [-2.093, -6.315, 17.372], [0.135, -7.205, 17.368], [-5.357, -0.029, 17.363], [-3.125, -0.931, 17.374], [-0.621, -3.168, 19.381], [-4.597, -4.073, 19.386], [-2.347, -4.958, 19.381], [-0.103, -5.858, 19.386], [-4.07, -6.764, 19.381], [-1.831, -7.65, 19.377], [-1.132, -0.479, 19.381], [-5.116, -1.386, 19.393], [-2.865, -2.269, 19.384], [-0.367, -4.517, 21.405], [-4.332, -5.402, 21.385], [-2.086, -6.304, 21.386], [0.161, -7.204, 21.381], [-5.355, -0.023, 21.386], [-3.116, -0.931, 21.402], [-0.885, -1.826, 21.41], [-4.857, -2.718, 21.397], [-2.62, -3.618, 21.396]]}}, {"contact_face": "(310)", "contact_strains_percent": [0.8, -1.8], "area_angstrom2": 50.1, "formula": "Al54Cr56N60", "electron_barrier_eV": 2.26, "hole_barrier_eV": 3.35, "interface_energy_J_per_m2": 2.97, "rough_electron_barrier_at_the_opposite_face_eV": 2.42, "k_mesh": [4, 4, 1], "largest_force_eV_per_angstrom": 0.179, "relaxation_settled": true, "thickest_mixed_layer_angstrom": 0.0, "contact_atoms": 56, "contact_atoms_over_3.6_angstrom_from_the_semiconductors": 33, "structure_from_the_learned_potential": {"lattice_angstrom": [[-6.212, 0.0, 0.0], [1.553, -8.069, 0.0], [0.266, 1.869, 36.09]], "species": ["Cr", "Cr", "Cr", "Cr", "Cr", "Cr", "Cr", "Cr", "Cr", "Cr", "Cr", "Cr", "Cr", "Cr", "Cr", "Cr", "N", "N", "N", "N", "N", "N", "Al", "Al", "Al", "Al", "Al", "Al", "N", "N", "N", "N", "N", "N", "Al", "Al", "Al", "Al", "Al", "Al", "N", "N", "N", "N", "N", "N", "Al", "Al", "Al", "Al", "Al", "Al", "N", "N", "N", "N", "N", "N", "Al", "Al", "Al", "Al", "Al", "Al", "N", "N", "N", "N", "N", "N", "Al", "Al", "Al", "Al", "Al", "Al", "N", "N", "N", "N", "N", "N", "Al", "Al", "Al", "Al", "Al", "Al", "N", "N", "N", "N", "N", "N", "Al", "Al", "Al", "Al", "Al", "Al", "N", "N", "N", "N", "N", "N", "Al", "Al", "Al", "Al", "Al", "Al", "N", "N", "N", "N", "N", "N", "Al", "Al", "Al", "Al", "Al", "Al", "N", "N", "N", "N", "N", "N", "Cr", "Cr", "Cr", "Cr", "Cr", "Cr", "Cr", "Cr", "Cr", "Cr", "Cr", "Cr", "Cr", "Cr", "Cr", "Cr", "Cr", "Cr", "Cr", "Cr", "Cr", "Cr", "Cr", "Cr", "Cr", "Cr", "Cr", "Cr", "Cr", "Cr", "Cr", "Cr", "Cr", "Cr", "Cr", "Cr", "Cr", "Cr", "Cr", "Cr"], "cartesian_positions_angstrom": [[-5.056, -5.224, -14.45], [-3.116, -7.259, -14.408], [-0.798, -3.219, -14.379], [-2.738, -1.204, -14.345], [-1.14, -5.448, -13.526], [-5.042, -1.398, -13.512], [-3.114, -3.474, -13.501], [0.776, -7.484, -13.48], [-1.174, -1.769, -12.585], [-5.268, -3.472, -12.502], [-1.529, -7.746, -12.508], [-3.55, -5.731, -12.437], [0.392, -5.673, -11.938], [-3.99, -7.905, -11.897], [-1.766, -4.055, -11.875], [-3.333, -1.756, -11.7], [-1.64, -2.632, -10.376], [-3.023, -5.315, -10.368], [-3.152, -0.073, -10.337], [-4.678, -2.701, -10.316], [0.019, -5.412, -10.122], [-4.616, -8.066, -10.109], [-1.564, -6.336, -9.725], [-0.02, -3.556, -9.713], [-1.549, -0.858, -9.687], [-3.173, -3.594, -9.632], [-4.567, -6.248, -9.629], [-4.677, -0.946, -9.559], [-1.563, -6.301, -7.82], [-0.018, -3.565, -7.821], [-1.56, -0.896, -7.8], [-3.109, -3.589, -7.778], [-4.629, -6.26, -7.764], [-4.648, -0.917, -7.723], [-0.007, -5.377, -7.212], [-1.558, -2.68, -7.168], [1.549, -8.066, -7.167], [-1.546, -8.071, -7.15], [-3.084, -5.385, -7.15], [-4.672, -2.708, -7.143], [-3.097, -5.379, -5.275], [-4.663, -2.7, -5.271], [-0.004, -5.378, -5.31], [-1.555, -2.688, -5.286], [-3.103, 0.001, -5.273], [-0.004, 0.0, -5.283], [-4.662, -6.273, -4.679], [-0.006, -3.593, -4.671], [-1.547, -6.276, -4.669], [-3.104, -3.587, -4.666], [-4.661, -0.898, -4.672], [-1.552, -0.897, -4.667], [-4.659, -6.276, -2.781], [0.0, -3.586, -2.781], [-1.553, -6.276, -2.781], [-3.106, -3.586, -2.781], [-4.659, -0.897, -2.781], [-1.553, -0.897, -2.781], [-3.106, -5.38, -2.193], [-4.659, -2.69, -2.193], [0.0, -5.38, -2.193], [-1.553, -2.69, -2.193], [-3.106, 0.0, -2.193], [0.0, 0.0, -2.193], [-3.106, -5.38, -0.294], [-4.659, -2.69, -0.294], [0.0, -5.38, -0.294], [-1.553, -2.69, -0.294], [-3.106, 0.0, -0.294], [0.0, 0.0, -0.294], [-4.659, -6.276, 0.294], [0.0, -3.586, 0.294], [-1.553, -6.276, 0.294], [-3.106, -3.586, 0.294], [-4.659, -0.897, 0.294], [-1.553, -0.897, 0.294], [-4.659, -6.276, 2.193], [0.0, -3.586, 2.193], [-1.553, -6.276, 2.193], [-3.106, -3.586, 2.193], [-4.659, -0.897, 2.193], [-1.553, -0.897, 2.193], [-3.106, -5.38, 2.781], [-4.659, -2.69, 2.781], [0.0, -5.38, 2.781], [-1.553, -2.69, 2.781], [-3.106, 0.0, 2.781], [0.0, 0.0, 2.781], [-3.108, -5.382, 4.687], [-4.659, -2.692, 4.684], [0.002, -5.382, 4.693], [-1.551, -2.69, 4.696], [-3.106, 0.004, 4.689], [-0.001, 0.005, 4.692], [-4.657, -6.272, 5.277], [0.005, -3.591, 5.267], [-1.555, -6.271, 5.266], [-3.109, -3.592, 5.256], [-4.659, -0.898, 5.254], [-1.554, -0.891, 5.262], [-4.658, -0.905, 7.156], [-3.11, -3.599, 7.166], [-1.557, -0.885, 7.178], [-1.559, -6.26, 7.184], [0.01, -3.593, 7.186], [-4.652, -6.267, 7.209], [-1.558, -2.694, 7.694], [-1.574, -8.056, 7.726], [-6.196, -0.005, 7.734], [-4.646, -2.689, 7.738], [-0.007, -5.384, 7.769], [-3.099, -5.369, 7.772], [-1.568, -2.694, 9.584], [-1.594, -8.048, 9.622], [-6.189, -0.019, 9.639], [-4.624, -2.701, 9.664], [-0.017, -5.386, 9.713], [-3.092, -5.354, 9.775], [-1.579, -0.897, 10.08], [-0.015, -3.56, 10.178], [-4.669, -6.306, 10.229], [-4.642, -0.913, 10.275], [-3.064, -3.535, 10.246], [-1.552, -6.31, 10.312], [-1.763, -0.889, 11.925], [-0.123, -3.22, 11.988], [-4.599, -6.451, 12.121], [-4.582, -1.142, 12.197], [-1.739, -6.504, 12.323], [-2.802, -3.4, 12.505], [-0.052, -7.239, 12.59], [-3.12, -5.249, 12.617], [-0.232, -1.399, 12.809], [-4.693, -3.115, 12.819], [-2.844, -1.543, 13.315], [-3.223, -7.676, 13.345], [-0.992, -3.595, 13.557], [-5.074, -5.545, 13.761], [-1.297, -5.863, 14.291], [-3.17, -3.79, 14.541], [0.683, -7.84, 14.614], [-5.078, -1.775, 14.646], [-1.229, -1.985, 15.349], [-1.598, -8.03, 15.329], [-3.532, -6.012, 15.381], [0.684, -3.996, 15.41], [-1.572, -4.205, 16.273], [0.356, -6.209, 16.302], [-3.492, -2.161, 16.28], [-5.431, -0.137, 16.303], [-1.889, -6.402, 17.14], [-1.528, -0.363, 17.219], [-3.849, -4.4, 17.19], [0.401, -2.388, 17.22], [-3.807, -0.556, 18.077], [-1.869, -2.574, 18.084], [-4.198, -6.613, 18.081], [0.067, -4.594, 18.096], [-4.156, -2.775, 18.98], [-2.216, -4.799, 18.981], [0.108, -0.765, 18.993], [-0.282, -6.819, 19.0], [-4.515, -5.001, 19.9], [-2.567, -7.013, 19.88], [-0.239, -2.982, 19.893], [-2.184, -0.961, 19.903], [1.356, -7.212, 20.792], [-4.478, -1.157, 20.79], [-0.597, -5.196, 20.785], [-2.546, -3.189, 20.799]]}, "structure_relaxed_in_r2scan": {"lattice_angstrom": [[-6.212, 0.0, 0.0], [1.553, -8.069, 0.0], [0.406, 1.981, 36.15]], "species": ["Cr", "Cr", "Cr", "Cr", "Cr", "Cr", "Cr", "Cr", "Cr", "Cr", "Cr", "Cr", "Cr", "Cr", "Cr", "Cr", "N", "N", "N", "N", "N", "N", "Al", "Al", "Al", "Al", "Al", "Al", "N", "N", "N", "N", "N", "N", "Al", "Al", "Al", "Al", "Al", "Al", "N", "N", "N", "N", "N", "N", "Al", "Al", "Al", "Al", "Al", "Al", "N", "N", "N", "N", "N", "N", "Al", "Al", "Al", "Al", "Al", "Al", "N", "N", "N", "N", "N", "N", "Al", "Al", "Al", "Al", "Al", "Al", "N", "N", "N", "N", "N", "N", "Al", "Al", "Al", "Al", "Al", "Al", "N", "N", "N", "N", "N", "N", "Al", "Al", "Al", "Al", "Al", "Al", "N", "N", "N", "N", "N", "N", "Al", "Al", "Al", "Al", "Al", "Al", "N", "N", "N", "N", "N", "N", "Al", "Al", "Al", "Al", "Al", "Al", "N", "N", "N", "N", "N", "N", "Cr", "Cr", "Cr", "Cr", "Cr", "Cr", "Cr", "Cr", "Cr", "Cr", "Cr", "Cr", "Cr", "Cr", "Cr", "Cr", "Cr", "Cr", "Cr", "Cr", "Cr", "Cr", "Cr", "Cr", "Cr", "Cr", "Cr", "Cr", "Cr", "Cr", "Cr", "Cr", "Cr", "Cr", "Cr", "Cr", "Cr", "Cr", "Cr", "Cr"], "cartesian_positions_angstrom": [[-5.215, -5.359, -14.492], [-3.276, -7.387, -14.451], [-0.95, -3.345, -14.438], [-2.878, -1.322, -14.425], [-1.342, -5.616, -13.569], [-5.196, -1.523, -13.541], [-3.262, -3.564, -13.514], [0.616, -7.599, -13.549], [-1.316, -1.853, -12.646], [-5.573, -3.789, -12.764], [-1.674, -7.82, -12.568], [-3.663, -5.809, -12.462], [0.252, -5.786, -11.947], [-4.152, -8.011, -11.91], [-1.809, -4.069, -11.889], [-3.758, -1.894, -11.864], [-1.597, -2.691, -10.343], [-3.059, -5.314, -10.356], [-3.156, -0.056, -10.314], [-4.649, -2.656, -10.192], [0.005, -5.392, -10.109], [-4.641, -8.07, -10.09], [-1.585, -6.329, -9.726], [0.004, -3.544, -9.696], [-1.58, -0.894, -9.727], [-3.147, -3.582, -9.62], [-4.588, -6.238, -9.652], [-4.657, -0.902, -9.55], [-1.566, -6.292, -7.793], [-0.009, -3.569, -7.778], [-1.568, -0.903, -7.789], [-3.102, -3.595, -7.74], [-4.635, -6.261, -7.753], [-4.652, -0.898, -7.688], [-0.007, -5.376, -7.216], [-1.552, -2.68, -7.17], [1.537, -8.064, -7.182], [-1.542, -8.066, -7.157], [-3.09, -5.387, -7.151], [-4.665, -2.699, -7.154], [-3.101, -5.378, -5.259], [-4.661, -2.695, -5.26], [-0.003, -5.378, -5.293], [-1.553, -2.688, -5.27], [-3.101, 0.004, -5.261], [-0.008, 0.001, -5.274], [-4.663, -6.275, -4.688], [-0.003, -3.592, -4.683], [-1.547, -6.274, -4.679], [-3.104, -3.585, -4.677], [-4.662, -0.894, -4.687], [-1.552, -0.897, -4.677], [-4.659, -6.276, -2.781], [0.0, -3.586, -2.781], [-1.553, -6.276, -2.781], [-3.106, -3.586, -2.781], [-4.659, -0.897, -2.781], [-1.553, -0.897, -2.781], [-3.106, -5.38, -2.193], [-4.659, -2.69, -2.193], [0.0, -5.38, -2.193], [-1.553, -2.69, -2.193], [-3.106, 0.0, -2.193], [0.0, 0.0, -2.193], [-3.106, -5.38, -0.294], [-4.659, -2.69, -0.294], [0.0, -5.38, -0.294], [-1.553, -2.69, -0.294], [-3.106, 0.0, -0.294], [0.0, 0.0, -0.294], [-4.659, -6.276, 0.294], [0.0, -3.586, 0.294], [-1.553, -6.276, 0.294], [-3.106, -3.586, 0.294], [-4.659, -0.897, 0.294], [-1.553, -0.897, 0.294], [-4.659, -6.276, 2.193], [0.0, -3.586, 2.193], [-1.553, -6.276, 2.193], [-3.106, -3.586, 2.193], [-4.659, -0.897, 2.193], [-1.553, -0.897, 2.193], [-3.106, -5.38, 2.781], [-4.659, -2.69, 2.781], [0.0, -5.38, 2.781], [-1.553, -2.69, 2.781], [-3.106, 0.0, 2.781], [0.0, 0.0, 2.781], [-3.109, -5.384, 4.677], [-4.66, -2.693, 4.675], [0.001, -5.38, 4.685], [-1.552, -2.69, 4.687], [-3.108, 0.004, 4.681], [-0.001, 0.005, 4.683], [-4.658, -6.272, 5.286], [0.005, -3.591, 5.276], [-1.556, -6.27, 5.275], [-3.11, -3.595, 5.263], [-4.66, -0.901, 5.261], [-1.554, -0.892, 5.269], [-4.66, -0.91, 7.152], [-3.113, -3.603, 7.154], [-1.56, -0.89, 7.171], [-1.562, -6.261, 7.178], [0.011, -3.594, 7.182], [-4.654, -6.267, 7.201], [-1.564, -2.702, 7.713], [-1.576, -8.056, 7.74], [-6.198, -0.006, 7.746], [-4.641, -2.694, 7.766], [-0.009, -5.386, 7.794], [-3.102, -5.367, 7.809], [-1.571, -2.7, 9.582], [-1.595, -8.044, 9.622], [-6.194, -0.026, 9.634], [-4.62, -2.706, 9.672], [-0.016, -5.388, 9.718], [-3.102, -5.354, 9.76], [-1.584, -0.903, 10.087], [-0.015, -3.558, 10.197], [-4.668, -6.312, 10.265], [-4.642, -0.916, 10.286], [-3.058, -3.539, 10.327], [-1.564, -6.301, 10.343], [-1.781, -0.898, 11.919], [-0.136, -3.195, 11.994], [-4.6, -6.506, 12.136], [-4.603, -1.104, 12.193], [-1.737, -6.461, 12.311], [-2.862, -3.412, 12.412], [-0.089, -7.257, 12.633], [-3.141, -5.272, 12.708], [-0.222, -1.357, 12.732], [-4.735, -3.196, 12.85], [-2.896, -1.56, 13.284], [-3.251, -7.649, 13.362], [-1.004, -3.597, 13.582], [-5.113, -5.569, 13.764], [-1.324, -5.883, 14.321], [-3.192, -3.802, 14.543], [0.639, -7.897, 14.629], [-5.141, -1.811, 14.623], [-1.235, -2.007, 15.352], [-1.636, -8.06, 15.349], [-3.565, -6.028, 15.41], [0.676, -4.008, 15.438], [-1.588, -4.231, 16.296], [0.354, -6.225, 16.321], [-3.502, -2.175, 16.3], [-5.448, -0.161, 16.304], [-1.919, -6.42, 17.175], [-1.551, -0.375, 17.219], [-3.862, -4.41, 17.203], [0.391, -2.401, 17.216], [-3.816, -0.58, 18.091], [-1.883, -2.599, 18.088], [-4.211, -6.629, 18.099], [0.055, -4.611, 18.113], [-4.168, -2.794, 18.99], [-2.234, -4.822, 19.001], [0.096, -0.784, 18.999], [-0.294, -6.838, 19.01], [-4.525, -5.015, 19.903], [-2.583, -7.025, 19.904], [-0.255, -2.997, 19.899], [-2.201, -0.972, 19.908], [1.336, -7.219, 20.794], [-4.484, -1.163, 20.77], [-0.607, -5.204, 20.805], [-2.553, -3.19, 20.812]]}}], "notes_on_the_results": {"known_limit": "This design's search didn't favour stoichiometric faces.", "notes": ["in cells 1, 2 and 3 the two interfaces together hold much more N than the semiconductor's formula gives, as the search could add and remove atoms; a real contact with less N to draw on could have another barrier", "the chemical potentials given are in the middle of the range that the two crystals allow; the search could add or remove atoms at those, as if from a reservoir, and the interface energy includes what that gained; had the two crystals been their only source, with pure elements left over, the same cells would give about 4.4 J/m², or less if those elements reacted in turn"]}, "run_times": ["structure search with the learned potential PET-MAD, 8 runs (151 to 236 atoms): 730 to 1,297 s each on 16 vCPUs (AMD EPYC, Intel Xeon).", "r²SCAN relaxation in our DFT code, 3 runs (170 to 236 atoms): 223 to 623 s each on 16 vCPUs (AMD EPYC, Intel Xeon).", "r²SCAN single point in our DFT code (236 atoms): 3,386 s on 16 vCPUs (AMD EPYC).", "r²SCAN single point in our DFT code, 2 runs (170 to 177 atoms): 148 to 155 s each on 16 vCPUs (AMD EPYC)."]}